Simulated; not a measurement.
{"formula": "Ca2RhGa3", "space_group": "R-3m", "property": "electric field gradients and quadrupole couplings", "method": {"name": "r²SCAN", "program": "dft", "known_error": "In our tests on 74 crystals, 83 quadrupole couplings of various elements lay typically 10% from the measured ones, and within 25% four times in five, though small ones can be far off."}, "notes": ["The gradients are for atoms at rest. Vzz is the tensor's principal value of largest size. A coupling is the size of eQVzz/h, for the isotope's tabulated quadrupole moment Q (Stone, IAEA, INDC(NDS)-0833, 2021)."], "caution": "Some of these results are doubtful; see the notes after them.", "values": {"sites": {"Ca": {"Vzz_1e21_V_per_m2": 0.78, "asymmetry": 0.0, "isotope": "43Ca", "quadrupole_coupling_size_MHz": 0.771, "highest_NQR_line_MHz": 0.165}, "Rh": {"Vzz_1e21_V_per_m2": 0.77, "asymmetry": 0.0}, "Ga": {"Vzz_1e21_V_per_m2": -6.75, "asymmetry": 0.38, "Vzz_axis": "at 26° to its shortest bond (to Rh)", "isotope": "69Ga", "quadrupole_coupling_size_MHz": 27.9, "highest_NQR_line_MHz": 14.3}}}, "structure": {"cell": {"a": 5.451, "c": 13.22}, "sites": [["Ca", "6c", 0, 0, 0.373], ["Rh", "3a", 0, 0, 0], ["Ga", "9d", 0.5, 0, 0.5]], "relaxed_in": "r²SCAN", "starting_structure": "a calculated one from the Alexandria database"}, "ground_state": {"method": "r²SCAN", "program": "dft", "energy_above_hull_meV_per_atom": 64, "magnetic_order": "none"}, "notes_on_the_results": {"notes": ["By Löwdin's projections, Ga's p orbital along the axis of Vzz holds 0.91 electrons, and the two across it 0.73 each on average. These counts move charge from anions to cations, so they compare only between sites with like neighbours, and to about 0.03 electron. In our tests an imbalance of under 0.2 electron followed the gradient poorly.", "At Ca and Rh, a coarser mesh of k-points may change the gradient by up to a quarter, or by 0.04 × 10²¹ V/m² where it is small.", "The remaining notes are on the crystal's structure and ground state.", "Another structure of this formula, one from Alexandria in space group P6_3/mmc, lies 63 meV per atom below the crystal."]}, "run_times": {"this_property": ["r²SCAN single point with electric field gradients (6 atoms, 15×15×15 k-mesh): 10 s on 16 vCPUs (AMD EPYC).", "r²SCAN single point with electric field gradients (6 atoms, 12×12×12 k-mesh): 13 s on 4 vCPUs (AMD EPYC).", "r²SCAN single point (6 atoms, 9×9×9 k-mesh): 15 s on 4 vCPUs (AMD EPYC).", "Together these used 4.5 vCPU-minutes."]}}